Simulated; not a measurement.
{"series": "H in the O vacancy → the vacancy + H on a nearby anion, in a cell of charge +1, at the vacancy that O184 leaves in a stack of Al₂O₃ on Al₀.₂₅Ga₀.₇₅N(0001), and in stacks of the same bonding, by the channel's share of Al", "what_changes": "the channel's share of Al", "about": "These values are gathered from the members' own records, and the series may have further members that aren't given here. A pair of members is compared in the methods that have both. The methods disagree on it if two put it in opposite orders, each by more than any stated margin, and it's otherwise too close to tell if one is within that margin. Signs are counted likewise. A percentage is null where the mean size is within the margin. Agreement between methods doesn't show that they're right.", "quantities": [{"quantity": "the barrier from the start, in eV", "methods_and_checks": [{"for": ["0%: a vacancy of O, with GaN"], "about": "Plane-wave PAW DFT, with waves that fade out about a cutoff of 510 eV and end at 561, the one k-point (¼, ¼, ¼) and 0.01 eV of Gaussian smearing. A learned potential proposed each route, and r²SCAN and HSE06 each relaxed its ends and its elastic band, unless a member's note says otherwise. The other hybrids are single points on HSE06's path, and the other functionals on r²SCAN's. Each member has its own lowest route, so the partner atoms can differ, as well as what the series changes. A route has a start and an end. Each is this route's own local minimum, with the reactants or the products side by side, and their lowest form can lie well under it. Against 10 measured activation energies of H₂'s reaction with dangling bonds and of the H's loss, with zero-point terms, HSE06 was 0.35 eV off on average (16% of their size). That missed our marks, but beat predicting no change between like cases. The others' mean misses were: HISS 0.36 eV (17%), r²SCAN 0.39 eV (18%). At the Si and Ge of a channel, its barriers counted from H₂ in the gas were on average 0.33 eV too low (21%), and its energies to free an H atom 0.48 eV too high (18%). Some of the measured barriers count from H₂ dissolved in the oxide, which could move that first error by 0.1 eV (6%) either way. Those are all in Si, SiGe, SiC or SiO₂, and no other material's, passivant's or step's energy was checked. On Al₂O₃ on GaN(0001): The disorder of so small a cell leaves a built-in field of about 0.9 V/nm in the film, in HSE06, which shifts its levels with depth. The Al₂O₃ has partly ordered, following the crystal, with its O in five planes, so it is no true glass, though its band edges are taken as the glass's."}, {"for": ["25%: a vacancy of O, with Al₀.₂₅Ga₀.₇₅N"], "about": "Plane-wave PAW DFT, with waves that fade out about a cutoff of 510 eV and end at 561, the one k-point (¼, ¼, ¼) and 0.01 eV of Gaussian smearing. A learned potential proposed each route, and r²SCAN and HSE06 each relaxed its ends and its elastic band, unless a member's note says otherwise. The other hybrids are single points on HSE06's path, and the other functionals on r²SCAN's. Each member has its own lowest route, so the partner atoms can differ, as well as what the series changes. A route has a start and an end. Each is this route's own local minimum, with the reactants or the products side by side, and their lowest form can lie well under it. Against 10 measured activation energies of H₂'s reaction with dangling bonds and of the H's loss, with zero-point terms, HSE06 was 0.35 eV off on average (16% of their size). That missed our marks, but beat predicting no change between like cases. The others' mean misses were: HISS 0.36 eV (17%), r²SCAN 0.39 eV (18%). At the Si and Ge of a channel, its barriers counted from H₂ in the gas were on average 0.33 eV too low (21%), and its energies to free an H atom 0.48 eV too high (18%). Some of the measured barriers count from H₂ dissolved in the oxide, which could move that first error by 0.1 eV (6%) either way. Those are all in Si, SiGe, SiC or SiO₂, and no other material's, passivant's or step's energy was checked. On Al₂O₃ on Al₀.₂₅Ga₀.₇₅N(0001): The disorder of so small a cell leaves a built-in field of about 0.6 V/nm in the film, in HSE06, which shifts its levels with depth. The Al₂O₃ has partly ordered, following the crystal, with its O in five planes, so it is no true glass, though its band edges are taken as the glass's."}], "members": [{"member": "0%: a vacancy of O, with GaN", "note": "In r²SCAN another route's end, with the products placed otherwise, lies 0.29 eV under this one's, so the barrier from there is that much higher.", "HSE06": 2.33, "HISS": 2.64, "r²SCAN": 2.37}, {"member": "25%: a vacancy of O, with Al₀.₂₅Ga₀.₇₅N", "note": "The two paths differ in whether O175–Al241 changes, so some of the functionals' spread may come from that.", "HSE06": 2.34, "HISS": 2.64, "r²SCAN": 2.38}], "agreement": {"margin": 0.05, "all methods": {"on_each_member's_sign": {"agree": 2, "disagree": 0}, "on_each_pair's_order": {"agree": 0, "disagree": 0, "too_close_to_tell": 1}}, "HISS against HSE06": {"on_each_member's_sign": {"agree": 2, "disagree": 0}, "on_each_pair's_order": {"agree": 0, "disagree": 0, "too_close_to_tell": 1}, "mean_difference": 0.305, "mean_absolute_difference_as_percent_of_the_mean_size": 13.1, "mean_absolute_difference_in_changes_between_members_as_percent_of_their_mean_size": null}, "r²SCAN against HSE06": {"on_each_member's_sign": {"agree": 2, "disagree": 0}, "on_each_pair's_order": {"agree": 0, "disagree": 0, "too_close_to_tell": 1}, "mean_difference": 0.04, "mean_absolute_difference_as_percent_of_the_mean_size": 1.7, "mean_absolute_difference_in_changes_between_members_as_percent_of_their_mean_size": null}}}, {"quantity": "the reverse barrier, in eV", "methods_and_checks": [{"for": ["0%: a vacancy of O, with GaN"], "about": "Plane-wave PAW DFT, with waves that fade out about a cutoff of 510 eV and end at 561, the one k-point (¼, ¼, ¼) and 0.01 eV of Gaussian smearing. A learned potential proposed each route, and r²SCAN and HSE06 each relaxed its ends and its elastic band, unless a member's note says otherwise. The other hybrids are single points on HSE06's path, and the other functionals on r²SCAN's. Each member has its own lowest route, so the partner atoms can differ, as well as what the series changes. A route has a start and an end. Each is this route's own local minimum, with the reactants or the products side by side, and their lowest form can lie well under it. Against 10 measured activation energies of H₂'s reaction with dangling bonds and of the H's loss, with zero-point terms, HSE06 was 0.35 eV off on average (16% of their size). That missed our marks, but beat predicting no change between like cases. The others' mean misses were: HISS 0.36 eV (17%), r²SCAN 0.39 eV (18%). At the Si and Ge of a channel, its barriers counted from H₂ in the gas were on average 0.33 eV too low (21%), and its energies to free an H atom 0.48 eV too high (18%). Some of the measured barriers count from H₂ dissolved in the oxide, which could move that first error by 0.1 eV (6%) either way. Those are all in Si, SiGe, SiC or SiO₂, and no other material's, passivant's or step's energy was checked. On Al₂O₃ on GaN(0001): The disorder of so small a cell leaves a built-in field of about 0.9 V/nm in the film, in HSE06, which shifts its levels with depth. The Al₂O₃ has partly ordered, following the crystal, with its O in five planes, so it is no true glass, though its band edges are taken as the glass's."}, {"for": ["25%: a vacancy of O, with Al₀.₂₅Ga₀.₇₅N"], "about": "Plane-wave PAW DFT, with waves that fade out about a cutoff of 510 eV and end at 561, the one k-point (¼, ¼, ¼) and 0.01 eV of Gaussian smearing. A learned potential proposed each route, and r²SCAN and HSE06 each relaxed its ends and its elastic band, unless a member's note says otherwise. The other hybrids are single points on HSE06's path, and the other functionals on r²SCAN's. Each member has its own lowest route, so the partner atoms can differ, as well as what the series changes. A route has a start and an end. Each is this route's own local minimum, with the reactants or the products side by side, and their lowest form can lie well under it. Against 10 measured activation energies of H₂'s reaction with dangling bonds and of the H's loss, with zero-point terms, HSE06 was 0.35 eV off on average (16% of their size). That missed our marks, but beat predicting no change between like cases. The others' mean misses were: HISS 0.36 eV (17%), r²SCAN 0.39 eV (18%). At the Si and Ge of a channel, its barriers counted from H₂ in the gas were on average 0.33 eV too low (21%), and its energies to free an H atom 0.48 eV too high (18%). Some of the measured barriers count from H₂ dissolved in the oxide, which could move that first error by 0.1 eV (6%) either way. Those are all in Si, SiGe, SiC or SiO₂, and no other material's, passivant's or step's energy was checked. On Al₂O₃ on Al₀.₂₅Ga₀.₇₅N(0001): The disorder of so small a cell leaves a built-in field of about 0.6 V/nm in the film, in HSE06, which shifts its levels with depth. The Al₂O₃ has partly ordered, following the crystal, with its O in five planes, so it is no true glass, though its band edges are taken as the glass's."}], "members": [{"member": "0%: a vacancy of O, with GaN", "note": "In r²SCAN another route's end, with the products placed otherwise, lies 0.29 eV under this one's, so the barrier from there is that much higher.", "HSE06": 0.53, "HISS": 0.62, "r²SCAN": 0.36}, {"member": "25%: a vacancy of O, with Al₀.₂₅Ga₀.₇₅N", "note": "The two paths differ in whether O175–Al241 changes, so some of the functionals' spread may come from that.", "HSE06": 0.5, "HISS": 0.6, "r²SCAN": 0.33}], "agreement": {"margin": 0.05, "all methods": {"on_each_member's_sign": {"agree": 2, "disagree": 0}, "on_each_pair's_order": {"agree": 0, "disagree": 0, "too_close_to_tell": 1}}, "HISS against HSE06": {"on_each_member's_sign": {"agree": 2, "disagree": 0}, "on_each_pair's_order": {"agree": 0, "disagree": 0, "too_close_to_tell": 1}, "mean_difference": 0.095, "mean_absolute_difference_as_percent_of_the_mean_size": 18.4, "mean_absolute_difference_in_changes_between_members_as_percent_of_their_mean_size": null}, "r²SCAN against HSE06": {"on_each_member's_sign": {"agree": 2, "disagree": 0}, "on_each_pair's_order": {"agree": 0, "disagree": 0, "too_close_to_tell": 1}, "mean_difference": -0.17, "mean_absolute_difference_as_percent_of_the_mean_size": 33.0, "mean_absolute_difference_in_changes_between_members_as_percent_of_their_mean_size": null}}}, {"quantity": "the reaction energy, in eV", "methods_and_checks": [{"for": ["0%: a vacancy of O, with GaN"], "about": "Plane-wave PAW DFT, with waves that fade out about a cutoff of 510 eV and end at 561, the one k-point (¼, ¼, ¼) and 0.01 eV of Gaussian smearing. A learned potential proposed each route, and r²SCAN and HSE06 each relaxed its ends and its elastic band, unless a member's note says otherwise. The other hybrids are single points on HSE06's path, and the other functionals on r²SCAN's. Each member has its own lowest route, so the partner atoms can differ, as well as what the series changes. A route has a start and an end. Each is this route's own local minimum, with the reactants or the products side by side, and their lowest form can lie well under it. Against 10 measured activation energies of H₂'s reaction with dangling bonds and of the H's loss, with zero-point terms, HSE06 was 0.35 eV off on average (16% of their size). That missed our marks, but beat predicting no change between like cases. The others' mean misses were: HISS 0.36 eV (17%), r²SCAN 0.39 eV (18%). At the Si and Ge of a channel, its barriers counted from H₂ in the gas were on average 0.33 eV too low (21%), and its energies to free an H atom 0.48 eV too high (18%). Some of the measured barriers count from H₂ dissolved in the oxide, which could move that first error by 0.1 eV (6%) either way. Those are all in Si, SiGe, SiC or SiO₂, and no other material's, passivant's or step's energy was checked. On Al₂O₃ on GaN(0001): The disorder of so small a cell leaves a built-in field of about 0.9 V/nm in the film, in HSE06, which shifts its levels with depth. The Al₂O₃ has partly ordered, following the crystal, with its O in five planes, so it is no true glass, though its band edges are taken as the glass's."}, {"for": ["25%: a vacancy of O, with Al₀.₂₅Ga₀.₇₅N"], "about": "Plane-wave PAW DFT, with waves that fade out about a cutoff of 510 eV and end at 561, the one k-point (¼, ¼, ¼) and 0.01 eV of Gaussian smearing. A learned potential proposed each route, and r²SCAN and HSE06 each relaxed its ends and its elastic band, unless a member's note says otherwise. The other hybrids are single points on HSE06's path, and the other functionals on r²SCAN's. Each member has its own lowest route, so the partner atoms can differ, as well as what the series changes. A route has a start and an end. Each is this route's own local minimum, with the reactants or the products side by side, and their lowest form can lie well under it. Against 10 measured activation energies of H₂'s reaction with dangling bonds and of the H's loss, with zero-point terms, HSE06 was 0.35 eV off on average (16% of their size). That missed our marks, but beat predicting no change between like cases. The others' mean misses were: HISS 0.36 eV (17%), r²SCAN 0.39 eV (18%). At the Si and Ge of a channel, its barriers counted from H₂ in the gas were on average 0.33 eV too low (21%), and its energies to free an H atom 0.48 eV too high (18%). Some of the measured barriers count from H₂ dissolved in the oxide, which could move that first error by 0.1 eV (6%) either way. Those are all in Si, SiGe, SiC or SiO₂, and no other material's, passivant's or step's energy was checked. On Al₂O₃ on Al₀.₂₅Ga₀.₇₅N(0001): The disorder of so small a cell leaves a built-in field of about 0.6 V/nm in the film, in HSE06, which shifts its levels with depth. The Al₂O₃ has partly ordered, following the crystal, with its O in five planes, so it is no true glass, though its band edges are taken as the glass's."}], "members": [{"member": "0%: a vacancy of O, with GaN", "note": "In r²SCAN another route's end, with the products placed otherwise, lies 0.29 eV under this one's, so the barrier from there is that much higher.", "HSE06": 1.8, "HISS": 2.02, "r²SCAN": 2.0}, {"member": "25%: a vacancy of O, with Al₀.₂₅Ga₀.₇₅N", "note": "The two paths differ in whether O175–Al241 changes, so some of the functionals' spread may come from that.", "HSE06": 1.84, "HISS": 2.04, "r²SCAN": 2.04}], "agreement": {"margin": 0.05, "all methods": {"on_each_member's_sign": {"agree": 2, "disagree": 0}, "on_each_pair's_order": {"agree": 0, "disagree": 0, "too_close_to_tell": 1}}, "HISS against HSE06": {"on_each_member's_sign": {"agree": 2, "disagree": 0}, "on_each_pair's_order": {"agree": 0, "disagree": 0, "too_close_to_tell": 1}, "mean_difference": 0.21, "mean_absolute_difference_as_percent_of_the_mean_size": 11.5, "mean_absolute_difference_in_changes_between_members_as_percent_of_their_mean_size": null}, "r²SCAN against HSE06": {"on_each_member's_sign": {"agree": 2, "disagree": 0}, "on_each_pair's_order": {"agree": 0, "disagree": 0, "too_close_to_tell": 1}, "mean_difference": 0.2, "mean_absolute_difference_as_percent_of_the_mean_size": 11.0, "mean_absolute_difference_in_changes_between_members_as_percent_of_their_mean_size": null}}}]}